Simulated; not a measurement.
{"formula": "GeO2", "space_group": "P3_121", "property": "a dopant's or impurity's charge states, levels and formation energy", "of": {"defect": "Fe on Ge's site"}, "series": ["Guests on Ge's site in GeO2 (P3_121)", "Fe on Ge's site in different crystals"], "results": {"r²SCAN": {"method": {"name": "r²SCAN supercell at one k-point, searched from several starting structures in PBEsol, corrected for its size, and set against HSE06's band edges, with the energies of the states that are stable or nearly so from a larger supercell of 162 atoms", "program": "VASP 6.6.1 for the supercells and the alignment of the band edges, and our DFT code for the host's permittivities, gap in HSE06 and competing phases, with our own scripts for the search, the relaxations and the size correction", "known_error": "As it's run here, against 45 measured levels of 3d metals on a site (19 in Si or Ge), this method was 0.21 eV off on average, or 17% of the gap (101% at worst), and mostly too high, where guessing mid-gap is 24% off. Any that it didn't find in the gap (8) count as at its edge. That missed our pass mark, since it often mistook the change from one guest to another. As it's run here, 30 levels of 3d metals were 0.19 eV from measured ones on average, or 22% of their mean depth, and mostly too high. Any that it didn't find in the gap (1) count as at its edge. The tests of the method as it's run here weren't blind: the calculation, and our rules for which values count, were refined after results on those cases had been seen, though nothing was fitted to them. With earlier builds and no larger supercell, a blind test passed our mark on 28 levels of Ti to Cu, nearly all in tetrahedral semiconductors, whose depths were 0.18 eV from measured ones on average (21% of the mean depth), though both in gaps of over 3.5 eV were 0.8 eV too high. Formation energies were checked only for 8 interstitial 3d metals in Si, and were 0.43 eV (16%) from measured ones on average, and mostly too low.", "formation_energies": "They are VASP's, all lowered by 0.08 eV, which is our DFT code's difference from it on single points at a charge of 0, each with its own elements. That is because VASP's PAW files here are lighter."}, "values": {"host_band_gap_in_HSE06_eV": 5.49, "stable_charges": [2, 1, 0, -1], "transition_levels": [{"charges": "+2/+1", "above_valence_band_eV": 0.49, "below_conduction_band_eV": 4.99}, {"charges": "+1/0", "above_valence_band_eV": 1.67, "below_conduction_band_eV": 3.81}, {"charges": "0/-1", "above_valence_band_eV": 2.92, "below_conduction_band_eV": 2.57}], "formation_energy_with_fermi_level_at_valence_band_top_eV": {"+2": -0.4, "+1": 0.1, "0": 1.77, "-1": 4.69}, "formation_energy_with_fermi_level_in_mid_gap_eV": 1.77, "growth_for_these_energies": {"favours_the_defect": "most", "chemical_potentials_from_elements_at_0_K_eV": {"Fe": -2.59, "Ge": -3.08}, "in_equilibrium_with": ["O₂ gas at 1000 K and 1 bar", "solid Fe₂O₃ from the Materials Project"]}, "unpaired_electrons": {"+2": 2, "+1": 3, "0": 4, "-1": 5}, "capture_of_a_carrier": {"charge_before": -1, "captures": "hole", "zero_phonon_line_eV": 2.92, "relaxation_energy_eV": 0.99, "mean_phonon_energy_meV": 70, "huang_rhys_factor": 14.1, "classical_barrier_to_nonradiative_capture_eV": 0.95, "emission_peak_if_radiative_eV": 1.93, "emission_width_at_300_K_eV": 0.66}, "further_charges_may_be_stable": true}, "bader_charges": {"method": "Bader's partition of r²SCAN's density in our DFT code, on VASP's structures and spins, in units of e. They are usually much smaller than formal charges.", "by_the_cell's_charge": {"+2": {"guest": 1.96, "atom_that_it_replaces": 2.53, "nearest_neighbours": [{"element": "O", "count": 4, "mean_charge": -0.85, "in_the_perfect_crystal": -1.27}]}, "+1": {"guest": 1.95, "atom_that_it_replaces": 2.53, "nearest_neighbours": [{"element": "O", "count": 4, "mean_charge": -0.97, "in_the_perfect_crystal": -1.27}]}, "0": {"guest": 1.91, "atom_that_it_replaces": 2.53, "nearest_neighbours": [{"element": "O", "count": 4, "mean_charge": -1.11, "in_the_perfect_crystal": -1.27}]}, "−1": {"guest": 1.84, "atom_that_it_replaces": 2.53, "nearest_neighbours": [{"element": "O", "count": 4, "mean_charge": -1.23, "in_the_perfect_crystal": -1.27}]}}}, "second_code": {"method": "Our DFT code repeated the stable states in r²SCAN as single points on VASP's structures and spins, with its own PAW files and its own energies of the elements. It then searched each for a lower electronic state, with the spin free and the atoms held. The structures, the band edges, any change in a larger supercell and any hydrogen-like estimate are taken from the first calculation, so those aren't checked.", "levels_above_valence_band": {"(+2/+1)": {"VASP_eV": 0.49, "dft_eV": 0.56, "difference_as_percent_of_the_gap": 1.1}, "(+1/0)": {"VASP_eV": 1.67, "difference_as_percent_of_the_gap": 0.3}, "(0/−1)": {"VASP_eV": 2.92, "dft_eV": 2.98, "difference_as_percent_of_the_gap": 1.1}}, "formation_energy_from_the_elements_in_mid_gap": {"VASP_eV": 2.34, "dft_eV": 2.26, "difference_as_percent": -3.4}, "search_by_charge": {"+2": "It found no state more than 0.05 eV lower.", "+1": "It found no state more than 0.05 eV lower.", "0": "It found no state more than 0.05 eV lower.", "−1": "It found no state more than 0.05 eV lower."}}}, "HSE06": {"method": {"name": "HSE06 supercell at one k-point, with the atoms relaxed from where r²SCAN left them after a search in PBEsol, and also from where the other hybrid did, and corrected for its size, with r²SCAN's changes of energy in a larger supercell of 162 atoms", "program": "Our DFT code, after the semilocal runs in VASP 6.6.1, with our own scripts for the search, the relaxations and the size correction", "known_error": "As it's run here, against 45 measured levels of 3d metals on a site (19 in Si or Ge), this method was 0.18 eV off on average, or 16% of the gap (101% at worst), where guessing mid-gap is 24% off. Any that it didn't find in the gap (7) count as at its edge. That missed our pass mark, since it often mistook the change from one guest to another. As it's run here, 30 levels of 3d metals were 0.18 eV from measured ones on average, or 21% of their mean depth. Any that it didn't find in the gap (5) count as at its edge. The tests of the method as it's run here weren't blind: the calculation, and our rules for which values count, were refined after results on those cases had been seen, though nothing was fitted to them."}, "values": {"host_band_gap_eV": 5.59, "stable_charges": [1, 0, -1], "transition_levels": [{"charges": "+1/0", "above_valence_band_eV": 1.02, "below_conduction_band_eV": 4.57}, {"charges": "0/-1", "above_valence_band_eV": 2.38, "below_conduction_band_eV": 3.2}], "capture_of_a_carrier": {"charge_before": 0, "captures": "electron", "zero_phonon_line_eV": 3.2, "relaxation_energy_eV": 1.35, "mean_phonon_energy_meV": 90, "huang_rhys_factor": null, "classical_barrier_to_nonradiative_capture_eV": 0.64, "emission_peak_if_radiative_eV": 1.85, "emission_width_at_300_K_eV": 0.85}}}, "DD-RSH-CAM": {"method": {"name": "DD-RSH-CAM supercell at one k-point, with the atoms relaxed from where r²SCAN left them after a search in PBEsol, and also from where the other hybrid did, and corrected for its size, with r²SCAN's changes of energy in a larger supercell of 162 atoms", "program": "Our DFT code, after the semilocal runs in VASP 6.6.1, with our own scripts for the search, the relaxations and the size correction", "known_error": "As it's run here, against 42 measured levels of 3d metals on a site (19 in Si or Ge), this method was 0.23 eV off on average, or 19% of the gap (89% at worst), where guessing mid-gap is 24% off. Any that it didn't find in the gap (7) count as at its edge. That missed our pass mark, since it often mistook the change from one guest to another. It gave no value for 3 more. As it's run here, 27 levels of 3d metals were 0.44 eV from measured ones on average, or 51% of their mean depth. We count that as a miss. Any that it didn't find in the gap (7) count as at its edge. It gave no value for 3 more, which may be the harder ones. The tests of the method as it's run here weren't blind: the calculation, and our rules for which values count, were refined after results on those cases had been seen, though nothing was fitted to them."}, "values": {"host_band_gap_eV": 8.38, "stable_charges": [2, 1, 0, -1], "transition_levels": [{"charges": "+2/+1", "below_conduction_band_eV": 6.65}, {"charges": "+1/0", "above_valence_band_eV": 2.54, "below_conduction_band_eV": 5.84}, {"charges": "0/-1", "above_valence_band_eV": 3.47, "below_conduction_band_eV": 4.9}], "capture_of_a_carrier": {"charge_before": 0, "captures": "electron", "zero_phonon_line_eV": 4.9, "relaxation_energy_eV": 1.5, "mean_phonon_energy_meV": 65, "huang_rhys_factor": 23.2, "classical_barrier_to_nonradiative_capture_eV": 1.93, "emission_peak_if_radiative_eV": 3.4, "emission_width_at_300_K_eV": 0.8}}}}, "formation_energy_from_the_elements_in_mid_gap": {"about": "The guest comes from its element at 0 K, and any atom that it replaces returns to its own, so no compound limits their chemical potentials. The Fermi level is in the middle of HSE06's gap, and each method has its own lowest charge there. The elements have r²SCAN's structures and magnetic orders in each method, but for weak moments and moves worth under 0.05 eV, and any change that r²SCAN found in a larger supercell is added in each. Unless it's noted otherwise, the r²SCAN and rev-vdW-DF2 values are VASP's, shifted by our DFT code's difference from it on single points in r²SCAN. The HSE06 value comes from the same code and supercells as its levels, with no dispersion forces. The rev-vdW-DF2 value comes from single points in VASP on r²SCAN's structures and spins, at each charge within 0.5 eV of the lowest in r²SCAN. HSE06's and rev-vdW-DF2's formation energies haven't been checked against measurements. The charge in mid-gap is 0 in r²SCAN, −1 in HSE06, 0 in rev-vdW-DF2. HSE06's value rests on elemental Fe, and a hybrid is poorly suited to a magnetic metal.", "r²SCAN": {"program": "VASP, shifted towards our DFT code", "charge": 0, "energy_eV": 2.26}, "HSE06": {"program": "our DFT code", "charge": -1, "energy_eV": 2.06, "by_charge_with_fermi_level_at_valence_band_top_eV": {"+1": 1.45, "0": 2.47, "−1": 4.86}}, "rev-vdW-DF2": {"program": "VASP, shifted towards our DFT code", "charge": 0, "energy_eV": 2.25}, "agreement": {"on_the_sign": "they agree", "spread_eV": 0.2, "spread_as_percent_of_the_mean_size": 9}}, "explaining_quantities": {"about": "These are for the first supercell, and the charges that came out stable, except those whose energy is only an estimate. Each functional relaxes from the last one's structure, and stops once it's predicted to gain under 8 meV more (16 in r²SCAN, after its first step), so distances may be a few hundredths of an Å off its own minimum, or still the last one's. One k-point can split bonds that should be equal, by as much as 6% for a soft centre in a narrow gap, and so a splitting of that size doesn't show a real distortion. A guest's move off its site may be false too. Orbitals are Kohn–Sham ones at the supercell's one k-point, which misses the band edges, and count from that functional's own valence-band top with no correction for the cell's charge, so they aren't transition levels. The nearest atoms needn't all be bonded.", "host_band_edges_on_r²SCAN's_structure_with_the_mean_potentials_aligned": {"r²SCAN": {"valence_band_top_eV": 0.0, "conduction_band_bottom_eV": 4.24}, "HSE06": {"valence_band_top_eV": -0.88, "conduction_band_bottom_eV": 4.61}}, "host_static_permittivity_in_r²SCAN_principal_values": [5.9, 5.9, 6.0], "r²SCAN": {"moments_and_shares": "within VASP's atomic spheres", "nearest_atoms_of_the_replaced_atom_Å": {"O": [1.77, 1.77]}, "by_charge": {"+2": {"nearest_atoms_Å": {"O": [1.66, 1.66, 1.67, 1.67]}, "guest_off_its_site_Å": 0.06, "largest_move_of_a_host_atom_Å": 0.16, "the_cell's_moment_μB": 2, "moment_on_the_guest_μB": 1.41, "highest_filled_orbital": {"eV": 0.02, "percent_on_the_guest": 0}, "lowest_empty_orbital": {"eV": 0.68, "percent_on_the_guest": 52}}, "+1": {"nearest_atoms_Å": {"O": [1.71, 1.71, 1.72, 1.72]}, "guest_off_its_site_Å": 0.01, "largest_move_of_a_host_atom_Å": 0.18, "the_cell's_moment_μB": 3, "moment_on_the_guest_μB": 2.37, "highest_filled_orbital": {"eV": 0.24, "percent_on_the_guest": 37}, "lowest_empty_orbital": {"eV": 1.2, "percent_on_the_guest": 51}}, "0": {"nearest_atoms_Å": {"O": [1.79, 1.79]}, "guest_off_its_site_Å": 0.08, "largest_move_of_a_host_atom_Å": 0.22, "the_cell's_moment_μB": 4, "moment_on_the_guest_μB": 3.27, "highest_filled_orbital": {"eV": 1.07, "percent_on_the_guest": 41}, "lowest_empty_orbital": {"eV": 2.05, "percent_on_the_guest": 49}}, "-1": {"nearest_atoms_Å": {"O": [1.85, 1.85, 1.86, 1.86]}, "guest_off_its_site_Å": 0.1, "largest_move_of_a_host_atom_Å": 0.16, "the_cell's_moment_μB": 5, "moment_on_the_guest_μB": 4.05, "highest_filled_orbital": {"eV": 1.72, "percent_on_the_guest": 40}, "lowest_empty_orbital": {"eV": 4.57, "percent_on_the_guest": 79}}}}, "HSE06": {"moments_and_shares": "Hirshfeld's and Voronoi's, in our DFT code", "nearest_atoms_of_the_replaced_atom_Å": {"O": [1.74, 1.74, 1.74, 1.74]}, "by_charge": {"+1": {"guest_off_its_site_Å": 0.02, "largest_move_of_a_host_atom_Å": 0.17, "the_cell's_moment_μB": 3, "moment_on_the_guest_μB": 2.5, "highest_filled_orbital": {"eV": -0.01, "percent_on_the_guest": 13}, "lowest_empty_orbital": {"eV": 2.3, "percent_on_the_guest": 43}}, "0": {"nearest_atoms_Å": {"O": [1.74, 1.74, 1.77, 1.77]}, "guest_off_its_site_Å": 0.07, "largest_move_of_a_host_atom_Å": 0.21, "the_cell's_moment_μB": 4, "moment_on_the_guest_μB": 3.37, "highest_filled_orbital": {"eV": 0.68, "percent_on_the_guest": 23}, "lowest_empty_orbital": {"eV": 3.21, "percent_on_the_guest": 42}}, "-1": {"nearest_atoms_Å": {"O": [1.85, 1.85, 1.86, 1.86]}, "guest_off_its_site_Å": 0.09, "largest_move_of_a_host_atom_Å": 0.18, "the_cell's_moment_μB": 5, "moment_on_the_guest_μB": 4.17, "highest_filled_orbital": {"eV": 1.44, "percent_on_the_guest": 23}, "lowest_empty_orbital": {"eV": 6.23, "percent_on_the_guest": 4}}}}, "DD-RSH-CAM": {"moments_and_shares": "Hirshfeld's and Voronoi's, in our DFT code", "nearest_atoms_of_the_replaced_atom_Å": {"O": [1.71, 1.71, 1.72, 1.72]}, "by_charge": {"+2": {"nearest_atoms_Å": {"O": [1.91, 1.91, 1.92]}, "guest_off_its_site_Å": 0.05, "largest_move_of_a_host_atom_Å": 0.35, "the_cell's_moment_μB": 2, "moment_on_the_guest_μB": 4.33, "highest_filled_orbital": {"eV": -0.05, "percent_on_the_guest": 0}, "lowest_empty_orbital": {"eV": 5.01, "percent_on_the_guest": 4}}, "+1": {"nearest_atoms_Å": {"O": [1.99, 1.99]}, "guest_off_its_site_Å": 0.3, "largest_move_of_a_host_atom_Å": 0.21, "the_cell's_moment_μB": 3, "moment_on_the_guest_μB": 4.38, "highest_filled_orbital": {"eV": 0.17, "percent_on_the_guest": 2}, "lowest_empty_orbital": {"eV": 5.19, "percent_on_the_guest": 3}}, "0": {"nearest_atoms_Å": {"O": [1.8, 1.8, 1.82, 2.01]}, "guest_off_its_site_Å": 0.11, "largest_move_of_a_host_atom_Å": 0.24, "the_cell's_moment_μB": 4, "moment_on_the_guest_μB": 4.38, "highest_filled_orbital": {"eV": 0.74, "percent_on_the_guest": 2}, "lowest_empty_orbital": {"eV": 5.78, "percent_on_the_guest": 2}}, "-1": {"nearest_atoms_Å": {"O": [1.84, 1.84, 1.85, 1.85]}, "guest_off_its_site_Å": 0.09, "largest_move_of_a_host_atom_Å": 0.19, "the_cell's_moment_μB": 5, "moment_on_the_guest_μB": 4.42, "highest_filled_orbital": {"eV": 1.13, "percent_on_the_guest": 1}, "lowest_empty_orbital": {"eV": 9.08, "percent_on_the_guest": 0}}}}}, "structure": {"host": {"relaxed_in": "r²SCAN", "relaxed_by": "our DFT code", "cell": {"a": 4.988, "c": 5.674}, "sites": [["Ge", "3a", 0.4511, 0, "1/3"], ["O", "6c", 0.093, 0.6968, 0.4232]], "starting_structure": "a measured one from the Crystallography Open Database"}, "defect_in_r²SCAN": {"supercell_vectors_Å": [[-4.988, -8.639, 0.0], [-9.975, 0.0, 0.0], [0.0, 0.0, -11.349]], "the_16_nearest_atoms_from_the_guest_by_charge_Å": {"+2": [["O", -0.97, -1.26, 0.51], ["O", -0.96, 1.26, -0.51], ["O", 0.95, -0.43, -1.3], ["O", 0.95, 0.44, 1.3], ["Ge", 1.62, -2.07, -1.91], ["Ge", 1.62, 2.08, 1.91], ["Ge", -0.87, -2.43, 2.0], ["Ge", -0.87, 2.44, -1.99], ["O", -1.72, -1.68, -2.38], ["O", 1.39, -3.05, -0.48], ["O", -1.72, 1.69, 2.38], ["O", 1.38, 3.06, 0.48], ["O", 0.82, -2.56, 2.39], ["O", 0.82, 2.57, -2.38], ["O", -1.75, 1.63, -3.25], ["O", -1.76, -1.62, 3.26]], "+1": [["O", -0.88, -1.35, 0.57], ["O", -0.88, 1.35, -0.57], ["O", 0.98, -0.34, -1.37], ["O", 0.98, 0.34, 1.37], ["Ge", 1.65, 1.96, 1.87], ["Ge", 1.66, -1.95, -1.87], ["Ge", -0.8, 2.49, -1.98], ["Ge", -0.8, -2.49, 1.99], ["O", 1.46, -2.98, -0.46], ["O", -1.66, -1.7, -2.37], ["O", 1.46, 2.99, 0.46], ["O", -1.66, 1.7, 2.37], ["O", 0.88, 2.68, -2.44], ["O", 0.88, -2.68, 2.44], ["O", -1.66, 1.7, -3.29], ["O", -1.66, -1.7, 3.3]], "0": [["O", -0.81, -1.48, 0.47], ["O", -0.82, 1.48, -0.47], ["O", 0.92, -0.39, -1.48], ["O", 0.92, 0.39, 1.48], ["Ge", 1.65, 1.94, 1.9], ["Ge", 1.65, -1.94, -1.91], ["Ge", -0.73, 2.48, -1.93], ["Ge", -0.73, -2.48, 1.93], ["O", -1.61, -1.71, -2.4], ["O", -1.62, 1.72, 2.4], ["O", 1.53, -2.98, -0.49], ["O", 1.53, 2.98, 0.48], ["O", 0.94, 2.7, -2.44], ["O", 0.94, -2.7, 2.44], ["O", -1.58, 1.71, -3.28], ["O", -1.58, -1.71, 3.28]], "-1": [["O", -1.07, -1.43, 0.48], ["O", -1.07, 1.43, -0.48], ["O", 1.1, 0.3, 1.48], ["O", 1.1, -0.3, -1.48], ["Ge", -0.8, -2.43, 1.87], ["Ge", -0.8, 2.42, -1.87], ["Ge", 1.73, 1.85, 1.91], ["Ge", 1.73, -1.85, -1.91], ["O", -1.57, 1.72, 2.37], ["O", -1.57, -1.72, -2.38], ["O", 1.55, -2.92, -0.5], ["O", 1.55, 2.92, 0.5], ["O", 0.88, 2.68, -2.39], ["O", 0.88, -2.68, 2.38], ["O", -1.57, 1.75, -3.33], ["O", -1.56, -1.76, 3.33]]}}}, "notes": {"on all the methods": ["Charges from +2 to −4 were calculated, in a supercell of 72 atoms whose images lie 10.0 Å apart. There, at one mean-value k-point, away from Γ, VASP relaxed 69 defect structures with PBEsol, and then, with r²SCAN, the best at each charge that the defect held. A relaxation stops, often at its first step in the second functional, once it is predicted to gain under 4 meV more in the first or 8 meV in the second (16 after its first step), and that gain is counted. One that runs out of steps may have up to 50 meV left. The size correction (after Kumagai and Oba) uses a static permittivity of 5.9 to 6.0 by axis. Of the structures in PBEsol, 24 began from random distortions, at charges of +2, +1, 0 and −1. Where PBEsol left other forms near the best there, the lowest few were relaxed in r²SCAN too. That stage found no clearly lower state that is counted.", "Only the nearest neighbours are listed, so longer bonds may be left out.", "Every value leaves out spin–orbit coupling, which in r²SCAN hardly changes the host's gap.", "The host was relaxed with its symmetry kept. On a coarser k-mesh that both codes took, VASP's gap with the supercell's PAW files differs from our DFT code's in HSE06 by −0.032 eV (−0.6%), and in DD-RSH-CAM by −0.039 eV (−0.5%).", "DD-RSH-CAM's share of exact exchange comes from the electronic permittivity in r²SCAN, and wasn't made self-consistent. Fitted to the screening in the random-phase approximation on r²SCAN's bands, its inverse range is 1.37 Å⁻¹.", "The search can still miss a lower structure. In 91 settled defects of a random sample, twelve further random starting structures at each charge that they held lowered the least energy at some Fermi level by over 0.1 eV in 11, in r²SCAN's first supercell. The median of those falls was 0.4 eV (17% of the gap), and the largest 1.9 eV. Counting unstable charges too, 27 of 424 states fell by over 0.1 eV. This record's values include no such further random structures.", "To scale any error here, 0.1 eV is 1.8% of this crystal's gap in HSE06. The tests and other runs of ours that the methods' notes cite mostly used earlier builds of the programs."], "on r²SCAN": ["At a charge of −2, HSE06's search found another spin lower, by up to 3.03 eV. That may not have been run or counted in r²SCAN, so its energy there may be too high, and a level wrong or missing.", "Aligned by the mean electrostatic potential, HSE06's valence-band top lies 0.88 eV below r²SCAN's, and its conduction-band bottom 0.37 eV above r²SCAN's, whose gap is 4.24 eV with the supercell's settings. Unless it is said below, a deep level stays put while those edges move, so its depth changes by that edge's shift.", "With r²SCAN, VASP also relaxed the states that are stable or nearly so in a larger supercell, of 162 atoms whose images lie 14.3 Å apart, and corrected them likewise. That changed their energies by +0.02 eV at +2, +0.01 eV at +1, −0.01 eV at 0 and −0.01 eV at −1. The results include those changes, while the structures and the relaxation that follows a capture are the first cell's. Any other charge takes the change of the nearest one that was repeated.", "At a charge of −1, with five unpaired electrons and 85% of the atoms' spin on one Fe, it has 4 O at 1.86 Å, where Ge had 4 O at 1.75 Å. At a charge of +1, with three unpaired electrons and 82% of the atoms' spin on one Fe, it has 4 O at 1.71 Å, where Ge had 4 O at 1.75 Å. At a charge of +2, with two unpaired electrons and 73% of the atoms' spin on one Fe, it has 4 O at 1.67 Å, where Ge had 4 O at 1.75 Å.", "At a charge of −1 the defect can capture a hole from the valence-band top, which frees 2.92 eV. The atoms then move, by 3.7 amu^½ Å in mass-weighted distance, and give 0.99 eV to phonons, so the emission peaks at 1.93 eV. Of that relaxation, 0.31 eV is the correction for the cell's size, mostly for the ions' polarisation beyond it. The motion and its forces are only those within the cell. By the forces that set off that motion, the phonons' mean energy is 70 meV, and so the Huang–Rhys factor is 14. That makes the band 0.62 eV wide at half its height in the cold, and 0.66 eV at 300 K. The two states' parabolas cross 0.95 eV up, which is the classical barrier to capture without light. Any error in HSE06's gap passes into these energies. Stiff modes rule the phonons' mean energy, so the Huang–Rhys factor is a lower bound. This isn't the light of a transition within Fe's own d or f shells, which wasn't calculated. The hole is taken from its band's edge, though by this method it first traps itself in this crystal, by 0.81 eV, which would lower the zero-phonon line by as much. In our tests of an earlier version of this method in GaN, emission peaks were 0.15 to 0.9 eV too low, or 4 to 26% of its gap.", "Where Fe has a partly filled d or f shell, its levels are less sure, since r²SCAN misplaces such a shell.", "No formation energy is given at a charge of −2 or −4, where the spin that lay lowest in PBEsol had some of its charge in a band, so that the one that was kept may be an excited state.", "O₂ is taken as no richer than at 1000 K and 1 bar, and all else is at 0 K. With the Fermi level less than 0.20 eV above the valence-band top, or less than 0.79 eV below the conduction-band bottom, its energy is below zero, so it would form until it had pushed the Fermi level back.", "The level (+2/+1) lies inside r²SCAN's own valence band, and would leave the gap if it moved with that edge to HSE06's. By this method, the last hole at a charge of +2 is bound hardly more deeply, if at all, than one that traps itself in the perfect crystal, which gains 0.81 eV with its self-interaction avoided. So it may belong or pass to the host, and that charge may not be stable. HSE06 often makes so wide a gap too narrow, by a few tenths of an eV or, in the widest, by over 2 eV, so levels may lie further from one edge or both than is given, and one just inside the true gap may be missed. The edges' error also passes into the formation energies of charged states, and of those with a shallow or localised carrier.", "The chemical potentials rest on energies at 0 K in r²SCAN, by our DFT code, of the elements, the host and any competing phases, each relaxed within its symmetry and searched for lower magnetic states in small cells. Those phases were picked from lists of known and predicted crystals by earlier calculations and learned potentials' estimates, so one may have been missed. Unmeasured cells that seem to be only the host with a little of the guest weren't counted."], "on HSE06": ["Our DFT code then relaxed the perfect cell and eleven of the defect's structures in HSE06, on the same lattice. The perfect cell's atoms moved by up to 0.06 Å, which gained 0.86 eV, and the defect's structures were given the same moves beforehand. The valence-band top and the gap of 5.58 eV are HSE06's by our DFT code for the crystal's own cell, whose atoms were relaxed likewise, but on a k-mesh and with its symmetry kept. That widened the gap by 0.10 eV.", "At each structure's end our DFT code searched for a lower electronic state, with the net spin free. The atoms were held in that search, so it can miss a state that is lower only once they have moved. At a charge of −2 the state that counts is that search's, with four unpaired electrons, and lies 3.03 eV below the state with no net spin from which the search began, which is part of its gain on relaxing.", "At a charge of +2 the defect was also relaxed from the structure and spin that it has in DD-RSH-CAM, which gave no clearly lower state that it holds tightly. At a charge of +1 the defect was also relaxed from the structure and spin that it has in DD-RSH-CAM, which gave no clearly lower state that it holds tightly. At a charge of 0 the defect was also relaxed from the structure and spin that it has in DD-RSH-CAM, which gave no clearly lower state that it holds tightly.", "With r²SCAN, VASP also relaxed the states that are stable or nearly so in a larger supercell, of 162 atoms whose images lie 14.3 Å apart, and corrected them likewise. That changed their energies by +0.02 eV at +2, +0.01 eV at +1, −0.01 eV at 0 and −0.01 eV at −1. HSE06 wasn't run in that cell, and its energies at those charges are given the same changes. Any other charge takes the change of the nearest one that was repeated.", "As the Fermi level rises through the gap, the defect's charge goes from +1 to 0, then −1. (+1/0) lies 1.02 eV above the valence-band top and 4.57 eV below the conduction-band bottom. (0/−1) lies 2.38 eV above the valence-band top and 3.20 eV below the conduction-band bottom.", "Counting from the valence-band top, the study from r²SCAN's energies, in HSE06's gap of 5.49 eV on r²SCAN's structure, has (+2/+1) at 0.49 eV; (+1/0) at 1.67 eV; (0/−1) at 2.92 eV.", "At a charge of −1, with five unpaired electrons and 84% of the atoms' spin on one Fe, it has 4 O at 1.85 Å, where Ge had 4 O at 1.72 Å. At a charge of 0, with four unpaired electrons and 84% of the atoms' spin on one Fe, it has 4 O at 1.74 to 1.77 Å, where Ge had 4 O at 1.72 Å.", "In HSE06 some of the charge is in a band at a charge of −4, so that state is left out.", "The defect's own relaxation in HSE06 gained 0.05 eV at +2, 0.01 eV at +1, 0.02 eV at 0, 0.03 eV at −1 and 3.39 eV at −2.", "At a charge of 0 the defect can capture an electron from the conduction-band bottom, which frees 3.20 eV. The atoms then move, by 3.6 amu^½ Å in mass-weighted distance, and give 1.35 eV to phonons, so the emission peaks at 1.85 eV. Of that relaxation, 0.35 eV is the correction for the cell's size, mostly for the ions' polarisation beyond it. The motion and its forces are only those within the cell. By the forces that set off that motion, the phonons' mean energy is 90 meV. That makes the band 0.82 eV wide at half its height in the cold, and 0.85 eV at 300 K. The two states' parabolas cross 0.64 eV up, which is the classical barrier to capture without light. Any error in HSE06's gap passes into these energies. Stiff modes rule the phonons' mean energy, and far softer ones the atoms' motion, so that Huang–Rhys factor can't be trusted. This isn't the light of a transition within Fe's own d or f shells, which wasn't calculated. This hybrid's light, as it's calculated here, wasn't checked against measurement.", "Where Fe has a partly filled d or f shell, its levels are less sure, since its starting structures and spins come from semilocal functionals, and a hybrid too can misplace such a shell.", "HSE06 often makes so wide a gap too narrow, by a few tenths of an eV or, in the widest, by over 2 eV, so levels may lie further from one edge or both than is given, and one just inside the true gap may be missed."], "on DD-RSH-CAM": ["Our DFT code then relaxed the perfect cell and eleven of the defect's structures in DD-RSH-CAM, on the same lattice. The perfect cell's atoms moved by up to 0.12 Å, which gained 3.44 eV, and the defect's structures were given the same moves beforehand. The valence-band top and the gap of 8.38 eV are DD-RSH-CAM's by our DFT code for the crystal's own cell, whose atoms were relaxed likewise, but on a k-mesh and with its symmetry kept. That widened the gap by 0.43 eV. DD-RSH-CAM's share of exact exchange falls from 100% at short range to 34% at long range, which is the inverse of the crystal's electronic permittivity, and is half way between at 0.3 Å.", "At each structure's end our DFT code searched for a lower electronic state, with the net spin free. The atoms were held in that search, so it can miss a state that is lower only once they have moved. At a charge of −2 the state that counts is that search's, with four unpaired electrons, and lies 3.61 eV below the state with no net spin from which the search began, which is part of its gain on relaxing.", "At a charge of +2 the defect was also relaxed from the structure and spin that it has in HSE06, which gave no clearly lower state that it holds tightly. At a charge of +1 the defect was also relaxed from the structure and spin that it has in HSE06, which gave no clearly lower state that it holds tightly. At a charge of 0 the defect was also relaxed from the structure and spin that it has in HSE06, which gave no clearly lower state that it holds tightly.", "With r²SCAN, VASP also relaxed the states that are stable or nearly so in a larger supercell, of 162 atoms whose images lie 14.3 Å apart, and corrected them likewise. That changed their energies by +0.02 eV at +2, +0.01 eV at +1, −0.01 eV at 0 and −0.01 eV at −1. DD-RSH-CAM wasn't run in that cell, and its energies at those charges are given the same changes. Any other charge takes the change of the nearest one that was repeated.", "Counting from the valence-band top, the study from r²SCAN's energies, in HSE06's gap of 5.5 eV, has (+2/+1) at 0.49 eV; (+1/0) at 1.67 eV; (0/−1) at 2.92 eV. That puts (+2/+1) 4.99 eV, (+1/0) 3.81 eV and (0/−1) 2.57 eV below HSE06's conduction-band bottom.", "At a charge of −1, with five unpaired electrons and 88% of the atoms' spin on one Fe, it has 4 O at 1.85 Å, where Ge had 4 O at 1.70 Å. At a charge of 0, with four unpaired electrons and 75% of the atoms' spin on one Fe, it has 4 O at 1.80 to 2.01 Å, where Ge had 4 O at 1.70 Å.", "In DD-RSH-CAM some of the charge is in a band at a charge of −4, so that state is left out.", "The defect's own relaxation in DD-RSH-CAM gained 3.48 eV at +2, 2.11 eV at +1, 0.92 eV at 0, 0.09 eV at −1 and 4.79 eV at −2.", "At a charge of 0 the defect can capture an electron from the conduction-band bottom, which frees 4.90 eV. The atoms then move, by 2.7 amu^½ Å in mass-weighted distance, and give 1.50 eV to phonons, so the emission peaks at 3.40 eV. Of that relaxation, 0.36 eV is the correction for the cell's size, mostly for the ions' polarisation beyond it. The motion and its forces are only those within the cell. By the forces that set off that motion, the phonons' mean energy is 65 meV, and so the Huang–Rhys factor is 23. That makes the band 0.73 eV wide at half its height in the cold, and 0.80 eV at 300 K. The two states' parabolas cross 1.9 eV up, which is the classical barrier to capture without light. Any error in DD-RSH-CAM's gap passes into these energies. Stiff modes rule the phonons' mean energy, so the Huang–Rhys factor is a lower bound. This isn't the light of a transition within Fe's own d or f shells, which wasn't calculated. This hybrid's light, as it's calculated here, wasn't checked against measurement.", "Where Fe has a partly filled d or f shell, its levels are less sure, since its starting structures and spins come from semilocal functionals, and a hybrid too can misplace such a shell.", "In the study in r²SCAN, the last hole at a charge of +2 is bound hardly more deeply, if at all, than one that traps itself in the perfect crystal, which gains 0.81 eV with its self-interaction avoided. So it may belong or pass to the host, and that charge may not be stable. In our tests on oxides of Zn, Cd or main-group metals, DD-RSH-CAM's gap was usually wider than the measured one, in nine of them by 0.7 eV on average. So this gap may be too wide, and levels may lie nearer one edge or both than is given.", "The search can miss holes that are trapped on separate anions, and the hybrid was given a further start for them only where its notes say so, on one choice of atoms. So a state with several holes may lie lower than any here, by some tenths of an eV or more, which would move or add levels on the valence band's side."]}, "run_times": ["HSE06 single point, with a search for lower states, in our DFT code, 2 runs (72 atoms): 269 to 287 s each on 8 vCPUs (AMD EPYC).", "HSE06 relaxation, with a search for lower states, in our DFT code, 13 runs (72 atoms): 268 to 8,613 s each on 8 vCPUs (AMD EPYC, Intel Xeon).", "HSE06 band edges of the host in our DFT code (9 atoms): 13 s on 16 vCPUs (AMD EPYC).", "HSE06 relaxation of the host's own cell in our DFT code (9 atoms): 27 s on 8 vCPUs (AMD EPYC).", "HSE06 band edges of the host in our DFT code (9 atoms): 71 s on 8 vCPUs (Intel Xeon).", "DD-RSH-CAM single point, with a search for lower states, in our DFT code, 2 runs (72 atoms): 865 to 977 s each on 8 vCPUs (Intel Xeon).", "DD-RSH-CAM relaxation, with a search for lower states, in our DFT code, 13 runs (72 atoms): 1,255 to 10,569 s each on 8 vCPUs (AMD EPYC, Intel Xeon).", "DD-RSH-CAM band edges of the host in our DFT code (9 atoms): 24 s on 16 vCPUs (AMD EPYC).", "DD-RSH-CAM relaxation of the host's own cell in our DFT code (9 atoms): 123 s on 8 vCPUs (Intel Xeon).", "DD-RSH-CAM band edges of the host in our DFT code (9 atoms): 52 s on 8 vCPUs (Intel Xeon).", "HSE06 single point of a reference in our DFT code, 2 runs (1 to 2 atoms): 20 to 72 s each on 8 vCPUs (AMD EPYC).", "r²SCAN single point, with a search for lower states, in our DFT code, 5 runs (72 atoms): 72 to 282 s each on 8 vCPUs (AMD EPYC, Intel Xeon).", "r²SCAN single point of a reference in our DFT code, 2 runs (1 to 2 atoms): 4 to 8 s each on 8 vCPUs (AMD EPYC)."]}